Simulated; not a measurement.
{"material": "amorphous InGaZnO₄", "defect": "Ge in place of Ga", "method": "These results are calculated by density functional theory, in the hybrid HSE06 unless a key names another functional. The film is modelled by 6 periodic cells, with no surface, which were chosen from 8 for a low energy and a wide gap. First the learned potential PET-MAD-S 1.6 quenched them from the melt at about 60 K/ps, with springs to keep hot anions from pairing. r²SCAN then aged each by keeping whichever of over 100 local disturbances lowered it, and r²SCAN+rVV10 relaxed it to zero stress. Plain r²SCAN then relaxed its atoms once more. Each site is a random Ga atom of a cell. The film only relaxes about the defect, and isn't melted or annealed with it, so an impurity that was there during growth may be bonded otherwise. Our plane-wave PAW DFT code relaxed each charge at fixed volume and spin, first in r²SCAN (500 eV) from distorted starts and from the neighbouring charges' structures, and then in HSE06 (450 eV) from the best of those, at the k-point (¼, ¼, ¼), with Γ too for the band edges. Spin–orbit coupling and zero-point motion are left out. Charged cells have Kumagai and Oba's correction, and vertical levels that of Gake et al., both in our own code, with the film's dielectric constants from perturbation theory in r²SCAN, at Γ in one to three of its cells.", "known_error": "In our tests, mostly on vacancies, H and main-group guests in oxides and nitrides, a site's thermodynamic level in HSE06 moved by 0.05 eV in VASP at the same structures (root mean square), by 0.2 in a cell four times as large, and by 0.2 with 60% more starts, which moved a mean of six sites by 0.1. Most hardly moved, and a few by 1 eV or more. Those starts moved HSE06's vertical levels by 0.4 eV, and formation energies in both HSE06 and r²SCAN by 0.2, apart from two sites in Si₃N₄. Where we compared them, HSE06's gaps of such cells lay from about 1.5 eV under measured ones (SiO₂ and AlN) to about 1 over (Nb₂O₅), so whether a level near an edge is in a real film's gap isn't settled.", "check_against_measurements": "In HSE06, eleven vertical levels in amorphous oxides were 0.9 eV from measured absorption, photoemission and detrapping energies (root mean square), which misses our bar of 0.6, though an absorption also has the attraction that these leave out. The error in a change was 1.2 eV, against 2.1 for predicting none. HSE06's thermodynamic levels in two silicate glasses failed against redox potentials in melts: under 80% of pairs were in order, and changes were worse than predicting none. A melt compensates each charge and these cells don't, and the errors follow the defect's charge, by about 1 eV for each unit.", "definitions": "A level is the Fermi level at which two relaxed charges are equal in energy, whatever barrier lies between them. A vertical level keeps the atoms of its first charge, and has no attraction between electron and hole. Each method's edges are its own highest filled and lowest empty levels of the same cell with nothing added. They can be tail states, and they and the film's own traps can lie on the miscoordinated atoms that a fast quench leaves. U is the level at which a charge gains an electron less that at which it loses one. It is given only at sites where every carrier is on or beside the defect, and the spin on the Ge changes in both steps with no bond between anions made or broken, so its mean needn't be the difference of the mean levels. A carrier counts as spread if under about half of it lies in a sphere of 15 atoms' volume. So small a cell can't hold a shallow, hydrogen-like state. A state with no unpaired electron is spin-restricted. Each method has its own state of each charge, which is the lowest that it found, except that one with a spread carrier has to be 0.7 eV lower to count, and one with a carrier trapped elsewhere 0.5 eV. Charges that weren't tried can be lower, as the film itself can trap further carriers. A bond is any contact within 0.45 Å of the covalent radii's sum that no third atom bridges at over 80°. Formation energies have the Fermi level at the method's own valence edge, and exchange atoms with Ge and α-Ga. They leave out what the glass itself gained, where undoing the defect shows a gain. If the Ge held all the change, its formal valence would be the charge plus 3. An atom's spin or share is that in its Voronoi cell.", "charges_tried": ["+1", "0", "−1"], "site": "4 of 6", "place_angstrom": [9.52, 4.23, 11.1], "bonds_of_the_Ga_that_was_there_in_r2scan": "O at 1.80, O at 1.83, O at 1.84, O at 1.89 Å", "the_host_cells_atoms_by_number_of_bonds_in_r2scan": {"Ga": {"4": 9, "5": 5, "6": 1}, "In": {"5": 5, "6": 10}, "O": {"3": 24, "4": 36}, "Zn": {"4": 11, "5": 4}}, "structure_before_relaxing_made_from_the_r2scan_host": {"lattice_angstrom": [[10.903, -0.011, -0.027], [-0.012, 10.698, -0.102], [-0.027, -0.1, 10.955]], "positions_angstrom": {"Ga1": [5.69, 5.49, 4.15], "Ga2": [9.83, 1.01, 4.79], "Ga3": [4.11, -0.54, 3.29], "Ga4": [3.78, 9.61, 0.17], "Ga5": [2.34, 6.7, 9.95], "Ga6": [9.78, 8.36, 5.24], "Ga7": [8.16, 7.44, -0.08], "Ga8": [10.02, 4.22, 5.88], "Ga9": [1.46, 1.82, 6.13], "Ga10": [1.55, 4.39, 7.52], "Ga11": [-0.01, 6.71, 0.47], "Ga12": [7.14, 2.9, 5.71], "Ga13": [5.01, 8.21, 5.47], "Ga14": [5.27, 1.11, 8.09], "In15": [8.59, 1.51, 8.51], "In16": [2.72, 9.09, 8.07], "In17": [6.26, 4.55, 12.26], "In18": [7.21, 10.22, 10.59], "In19": [3.75, 6.66, 1.92], "In20": [1.58, 0.93, 1.96], "In21": [7.14, 10.53, 5.3], "In22": [9.68, 1.56, 0.81], "In23": [7.26, 4.57, 8.95], "In24": [11.16, 9.44, 10.3], "In25": [0.88, 8.36, 2.6], "In26": [9.12, 5.59, 3.28], "In27": [4.13, 5.8, 7.1], "In28": [4.2, 4.17, -1.23], "In29": [3.87, 2.98, 3.33], "O30": [9.85, 7.59, 10.16], "O31": [3.21, 2.49, 10.66], "O32": [10.76, 5.06, 7.33], "O33": [8.02, 0.63, 1.49], "O34": [9.54, 3.87, 1.92], "O35": [7.96, 1.67, 4.49], "O36": [6.08, 3.6, 10.45], "O37": [9.01, 0.54, 6.68], "O38": [3.69, 0.23, 8.37], "O39": [5.23, 7.38, 3.78], "O40": [9.3, 10.7, 9.89], "O41": [10.69, 9.85, 1.39], "O42": [1.63, 2.57, 7.81], "O43": [3.7, 7.79, 6.78], "O44": [4.45, 4.93, 2.85], "O45": [3.91, 9.66, 4.97], "O46": [2.21, 10.51, 0.02], "O47": [7.72, 8.63, 1.25], "O48": [5.56, 3.63, 4.93], "O49": [2.52, 4.99, 6.0], "O50": [9.61, 8.48, 7.1], "O51": [2.04, 9.99, 3.12], "O52": [8.32, 4.37, 5.25], "O53": [5.74, 2.71, 2.07], "O54": [2.07, 6.73, 3.03], "O55": [0.3, 5.04, -0.19], "O56": [-0.04, 4.95, 4.36], "O57": [3.71, 8.11, 9.82], "O58": [3.05, 5.4, 11.16], "O59": [10.59, 1.43, 3.07], "O60": [8.25, 6.23, 7.98], "O61": [0.65, 8.06, 4.85], "O62": [8.11, 5.48, 10.88], "O63": [6.79, 0.59, 8.94], "O64": [1.24, 7.59, 8.7], "O65": [5.65, 6.68, 0.85], "O66": [0.68, 2.01, 0.3], "O67": [3.73, 1.06, 2.41], "O68": [1.96, 3.17, 2.44], "O69": [5.79, 6.15, 5.9], "O70": [6.55, 8.85, 6.33], "O71": [7.79, 3.18, 7.49], "O72": [5.41, 5.67, 8.77], "O73": [10.7, 2.55, 5.58], "O74": [2.7, 5.26, 8.66], "O75": [1.02, 10.36, 8.58], "O76": [4.71, 2.93, 8.02], "O77": [8.9, 2.84, 10.13], "O78": [7.13, 5.43, 2.98], "O79": [0.73, 0.15, 5.84], "O80": [7.06, 8.27, 9.62], "O81": [9.15, 9.87, 4.26], "O82": [2.93, 2.13, 5.09], "O83": [6.08, 10.27, 3.39], "O84": [8.66, 7.05, 4.75], "O85": [10.09, 7.01, 2.05], "O86": [5.94, 1.32, 6.31], "O87": [4.17, 8.82, 1.79], "O88": [1.47, 7.77, 0.44], "O89": [5.23, 10.69, 0.02], "Zn90": [7.69, 8.19, 7.76], "Zn91": [10.29, 6.86, 8.16], "Zn92": [1.55, 6.1, 4.72], "Zn93": [0.2, 3.35, 3.21], "Zn94": [1.78, 3.77, 0.58], "Zn95": [10.51, 10.23, 7.29], "Zn96": [5.43, 7.18, 9.97], "Zn97": [4.33, 2.7, 6.2], "Zn98": [8.96, 9.74, 2.29], "Zn99": [1.98, 9.57, 5.04], "Zn100": [7.74, 6.07, 6.13], "Zn101": [6.83, 1.35, 2.84], "Zn102": [2.18, 1.23, 9.48], "Zn103": [4.72, 1.74, 0.7], "Zn104": [6.16, 8.3, 2.34], "Ge105": [9.52, 4.23, 11.1]}}, "gap_in_hse06_ev": 2.78, "gap_in_r2scan_ev": 1.63, "levels": [{"charges": "+1/0", "above_valence_edge_in_hse06_ev": null, "below_conduction_edge_in_hse06_ev": null, "notes_on_hse06": ["Here there is no value, as a carrier is spread over the cell at charge 0."]}, {"charges": "0/−1", "above_valence_edge_in_hse06_ev": null, "below_conduction_edge_in_hse06_ev": null, "notes_on_hse06": ["Here there is no value, as a carrier is spread over the cell at charge 0."]}, {"charges": "+1/−1", "above_valence_edge_in_hse06_ev": 3.32, "below_conduction_edge_in_hse06_ev": -0.53, "above_valence_edge_in_r2scan_ev": 2.41, "notes_on_hse06": ["Here it lies above the conduction edge, so charge −1 is at best metastable."]}], "vertical_levels": [{"from_charge": "−1", "to_charge": "0", "above_valence_edge_in_hse06_ev": 0.55, "below_conduction_edge_in_hse06_ev": 2.24}], "states_in_hse06": [{"charge": "+1", "unpaired_electrons": 0, "lowest_of_the_charges_tried_at_fermi_levels": "throughout the gap", "formation_energy_in_r2scan_ev": -1.06, "correction_included_in_hse06_ev": 0.15, "bonds_of_the_added_Ge": "O at 1.73, O at 1.76, O at 1.76, O at 1.80 Å", "unpaired_electrons_tried_in_either_method": [0], "starts": {"HSE06": 1, "r²SCAN": 7}, "largest_force_ev_per_angstrom": 0.033, "relaxed_positions_of_atoms_that_moved_over_0.15_angstrom": {"Ga7": [8.02, 7.43, -0.17], "Ga11": [-0.26, 6.72, 0.47], "In17": [6.42, 4.58, 12.18], "In20": [1.73, 0.96, 2.1], "In22": [9.83, 1.06, 0.99], "O44": [4.35, 4.93, 2.96], "O46": [2.09, 10.62, 0.14], "O66": [0.24, 2.48, 0.28], "O73": [10.74, 2.58, 5.43], "O76": [4.59, 2.83, 8.04], "O77": [8.89, 3.19, 9.87], "O88": [1.3, 7.74, 0.43], "Zn94": [1.97, 3.87, 0.65], "Zn98": [8.85, 9.5, 2.36], "Zn102": [2.32, 1.28, 9.25], "Ge105": [9.95, 3.73, 11.12]}}, {"charge": "0", "unpaired_electrons": 1, "carriers": "some spread over the cell", "bonds_of_the_added_Ge": "O at 1.73, O at 1.76, O at 1.77, O at 1.80 Å", "atoms_with_most_spin": [{"atom": "In16", "spin": 0.04, "from_the_added_atom_angstrom": 7.2, "bonds": "O at 2.06, O at 2.08, O at 2.18, O at 2.21, O at 2.22 Å"}], "other_minima": [{"uncorrected_energy_over_this_in_hse06_ev": 1.23, "unpaired_electrons": 1, "carriers": "on or beside the defect"}], "unpaired_electrons_tried_in_either_method": [1], "starts": {"HSE06": 3, "r²SCAN": 14}, "largest_force_ev_per_angstrom": 0.01, "relaxed_positions_of_atoms_that_moved_over_0.15_angstrom": {"Ga7": [8.02, 7.42, -0.16], "Ga11": [-0.25, 6.72, 0.48], "In17": [6.42, 4.58, 12.18], "In20": [1.73, 0.95, 2.1], "In22": [9.84, 1.06, 1.0], "O44": [4.35, 4.94, 2.96], "O46": [2.1, 10.62, 0.14], "O66": [0.24, 2.49, 0.27], "O77": [8.88, 3.19, 9.87], "O88": [1.31, 7.74, 0.44], "Zn94": [1.96, 3.86, 0.64], "Zn98": [8.85, 9.49, 2.36], "Zn102": [2.32, 1.28, 9.26], "Zn103": [4.81, 1.85, 0.64], "Ge105": [9.94, 3.74, 11.12]}}, {"charge": "−1", "unpaired_electrons": 0, "carriers": "on or beside the defect", "formation_energy_in_r2scan_ev": 3.76, "correction_included_in_hse06_ev": 0.03, "bonds_of_the_added_Ge": "O at 1.81, O at 1.84, O at 1.87, O at 2.21, Ga at 2.36 Å", "other_minima": [{"uncorrected_energy_over_this_in_hse06_ev": 0.22, "unpaired_electrons": 0}, {"uncorrected_energy_over_this_in_hse06_ev": 0.58, "unpaired_electrons": 2, "carriers": "some away from the defect"}], "unpaired_electrons_tried_in_either_method": [0, 2], "starts": {"HSE06": 3, "r²SCAN": 21}, "largest_force_ev_per_angstrom": 0.034, "relaxed_positions_of_atoms_that_moved_over_0.15_angstrom": {"Ga7": [8.11, 7.59, -0.14], "Ga10": [1.16, 4.12, 8.36], "Ga11": [-0.22, 6.88, 0.38], "Ga14": [5.16, 1.12, 7.89], "In15": [8.41, 1.61, 8.46], "In16": [2.64, 9.0, 8.17], "In22": [9.53, 1.95, 0.81], "In23": [7.34, 4.68, 9.03], "In24": [10.97, 9.93, 10.42], "O30": [9.78, 7.97, 10.16], "O34": [9.83, 3.96, 1.59], "O40": [9.11, 10.97, 9.83], "O41": [10.74, 9.75, 1.5], "O42": [1.55, 2.4, 7.88], "O49": [2.91, 4.94, 5.76], "O55": [0.7, 4.18, -0.8], "O58": [3.16, 5.3, 11.15], "O62": [8.0, 5.65, 10.88], "O63": [6.61, 0.76, 8.97], "O64": [1.28, 7.39, 8.66], "O66": [0.5, 1.49, 0.28], "O71": [7.66, 3.27, 7.51], "O76": [4.57, 2.89, 7.9], "O77": [8.99, 3.27, 10.03], "O78": [7.19, 5.27, 2.99], "O88": [1.48, 7.52, 0.5], "Zn92": [1.67, 6.0, 4.77], "Zn94": [2.02, 3.7, 0.55], "Zn97": [4.0, 3.26, 6.15], "Zn102": [2.27, 1.12, 9.4], "Ge105": [9.93, 4.58, 10.85]}}]}